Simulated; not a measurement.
{"formula": "Li2BiMnS4", "space_group": "P2/m", "property": "relaxed structure and formation energy", "method": {"name": "r²SCAN", "program": "dft", "known_error": "On magnetic metals in our tests, it missed measured formation enthalpies by 0.08 eV per atom and volumes by 2% on average. Its competing phases and elements may have used any of our builds. Put on one zero, their energies agreed within 0.13 meV per atom in nine of ten, but about one magnetic run in fifty ended in another state."}, "notes": ["A learned potential took the relaxation's first steps, and DFT finished it. No distortion of lower symmetry was looked for, except any that an order of spins or orbitals brings, so the crystal may be unstable against one.", "The values with spin–orbit coupling rest on a further run, with no atom moved and the spins started along c. All the others leave it out. In our tests on four compounds of Pb, formation energies lay 0.12 eV per atom below measured enthalpies on average without the coupling, and 0.03 below with it.", "The hull is built from a list of measured and predicted phases of these elements, in the same method. Most of those were relaxed by a learned potential and then loosely by DFT, which in a few left the potential's cell as it was.", "In our tests the cohesive energies of 22 transition metals missed by 0.4 eV per atom on average, and a compound carries its elements' errors in proportion.", "Without spin–orbit coupling, which lowers free atoms of Tl, Pb, Bi and Po, the cohesive energy is too high.", "The states at the Fermi level are averaged over about 0.1 eV.", "A label such as Li1 counts that element's sites, in the structure's order.", "Our list of phases has no other structure of this formula, so none was compared.", "Without a U, r²SCAN can turn an insulating sulfide or selenide with moments into a metal, as r²SCAN did GaV₄S₈ in our tests, though most such metals had no gap in HSE06 either.", "r²SCAN can give a metal moments that are too large, or that the real one lacks, and can choose the wrong order."], "values": {"formation_energy_eV_per_atom": -0.934, "energy_above_hull_meV_per_atom": 73, "cohesive_energy_eV_per_atom": 3.49, "band_gap_eV": 0.0, "states_at_fermi_level_per_eV_per_atom": 0.34, "unenhanced_sommerfeld_coefficient_mJ_per_K2_per_mol_of_atoms": 0.8, "density_g_per_cm3": 4.43, "volume_Å3_per_atom": 19.03, "magnetic_order": "ferromagnetic", "kind_of_order_is_decided_in_this_method": true, "net_moment_μB_per_formula_unit": 4.0, "formation_energy_with_spin_orbit_eV_per_atom": -0.889, "band_gap_with_spin_orbit_eV": 0.0, "states_at_fermi_level_with_spin_orbit_per_eV_per_atom": 0.35, "dimensions_of_bonding": 3, "is_polar": false, "nearest_neighbours_Å": {"Mn–S": 2.46, "Li–S": 2.59, "Bi–S": 2.75}, "neighbours": {"Li1": "6 S (4 at 2.75 and 2 at 2.89 Å) [LiS₆ octahedron, angles 86 to 94°]", "Li2": "6 S (4 at 2.59 and 2 at 2.60 Å) [LiS₆ octahedron, angles 84 to 96°]", "Bi": "6 S (2 at 2.75 and 4 at 2.77 Å) [BiS₆ octahedron, angles 83 to 97°]", "Mn": "6 S (2 at 2.46 and 4 at 2.59 Å) [MnS₆ octahedron, angles 87 to 93°]", "S1": "1 Mn at 2.46 Å, 3 Li (2 at 2.59 and 1 at 2.89 Å) and 2 Bi at 2.77 Å", "S2": "2 Mn at 2.59 Å, 3 Li (1 at 2.60 and 2 at 2.75 Å) and 1 Bi at 2.75 Å"}, "shortest_distances_of_other_pairs_Å": {"Li–Bi": 3.76, "Li–Mn": 3.76, "Li–Li": 3.77, "Bi–Bi": 3.77, "Mn–Mn": 3.77, "Bi–Mn": 3.79}, "lowest_mixture_of_other_formulas": [{"formula": "LiBiS2", "space_group": "R-3m", "share_of_atoms": 0.5, "formation_energy_eV_per_atom": -0.849, "structure_is_from": "the Materials Project"}, {"formula": "LiMnS2", "space_group": "Pnnm", "share_of_atoms": 0.5, "formation_energy_eV_per_atom": -1.166, "structure_is_from": "our own calculations"}], "energy_above_that_mixture_meV_per_atom": 73}, "structure": {"cell": {"a": 6.512, "b": 3.772, "c": 6.581, "beta": 109.67}, "sites": [["Li", "1a", 0, 0, 0], ["Li", "1f", 0, 0.5, 0.5], ["Bi", "1e", 0.5, 0.5, 0], ["Mn", "1g", 0.5, 0, 0.5], ["S", "2m", 0.2533, 0, 0.7133], ["S", "2n", 0.2578, 0.5, 0.2713]], "relaxed_in": "r²SCAN", "before_relaxation": {"source": "a calculated one from the Alexandria database", "space_group": "P2/m", "cell": {"a": 6.529, "b": 3.775, "c": 6.608, "beta": 109.88}, "sites": [["Li", "1a", 0, 0, 0], ["Li", "1f", 0, 0.5, 0.5], ["Bi", "1e", 0.5, 0.5, 0], ["Mn", "1g", 0.5, 0, 0.5], ["S", "2m", 0.2542, 0, 0.7097], ["S", "2n", 0.2601, 0.5, 0.2741]]}}, "notes_on_the_results": {"notes": ["Through its 6 S, Li1 shares edges with 6 Li, 4 Bi and 2 Mn, and corners with 6 Mn. Through its 6 S, Li2 shares edges with 6 Li, 2 Bi and 4 Mn, and corners with 6 Bi. Through its 6 S, Bi shares edges with 6 Li, 2 Bi and 4 Mn, and corners with 6 Li. Through its 6 S, Mn shares edges with 6 Li, 4 Bi and 2 Mn, and corners with 6 Li.", "The formation energy is relative to bcc Li, rhombohedral Bi, antiferromagnetic δ-Mn (lower in r²SCAN than its usual form) and orthorhombic S₈."]}, "run_times": {"relaxation_and_ground_state": ["The learned potential PET-OMat, first guess at the structure, which DFT may not use (8 atoms): 10 s on 4 vCPUs (AMD EPYC).", "r²SCAN single point (8 atoms, 54 k-points, spin-polarised): 8 s on 4 vCPUs (Intel Xeon).", "r²SCAN single point, 16 runs (spin-polarised): from 6 s (8 atoms, 320 k-points, light settings) to 52 s (32 atoms, 154 k-points) on 16 vCPUs, summing to 3.5 min.", "r²SCAN relaxation, 2 runs (spin-polarised): 20 s (8 atoms, 250 k-points, 6 steps) and 73 s (32 atoms, 70 k-points, 5 steps) on 16 vCPUs (Intel Xeon).", "r²SCAN single point with band energies, 2 runs (8 atoms, 616 k-points, spin-polarised): 20 s (bands at 394 k-points) and 25 s (bands at 46 k-points) on 16 vCPUs (Intel Xeon).", "r²SCAN single point with density of states (8 atoms, 128 k-points, 1,024-point k-mesh for the density of states, spin-polarised): 17 s on 16 vCPUs (Intel Xeon).", "r²SCAN+SOC single point with density of states (8 atoms, 128 k-points, 1,024-point k-mesh for the density of states): 24 s on 16 vCPUs (Intel Xeon).", "Together these used 1.7 vCPU-hours."]}}